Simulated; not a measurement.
{"formula": "Ca3Ga3TaSi2O14", "space_group": "P321", "property": "surface energy and band edges", "of": {"face": "(1 1 -2 1)", "terminations": ["O, with O at 0.29 Å and SiO2 at 0.72 Å beneath it as cut", "O, with O at 0.16 Å and GaTa at 0.58 Å beneath it as cut"]}, "method": {"name": "r²SCAN on a slab", "program": "dft"}, "notes": ["The cut parts a slightly buckled plane of atoms, and a face that ends in the whole plane can have very different values.", "The cut breaks 8.9 Ca–O (2.35 to 2.87 Å), 3.3 Ga–O (1.83 to 1.86 Å), 1.1 Si–O (1.65 Å) and 1.1 Ta–O (1.98 Å) bonds per nm², for the two new faces together.", "The slab's two sides differ, so its energy and stress are their means, and any pair of numbers is in the order of the terminations.", "The slab is bare and stoichiometric. A learned potential (PET-OMat) chose its cut.", "The values leave out spin–orbit coupling.", "The remaining notes are on the crystal's structure and ground state.", "In a wide-gap oxide of Ti, V, Nb, Ta, Mo or W, the gap in r²SCAN is typically 0 to 15% below the measured edge of absorption, by our tests."], "caution": "Some of these results are doubtful; see the notes after them.", "values": {"mean_surface_energy_J_per_m2": null, "ionisation_energy_eV": null, "electron_affinity_eV": null}, "structure": {"cell": {"a": 8.105, "c": 4.978}, "sites": [["Ca", "3e", 0.4235, 0, 0], ["Ga", "3f", 0.7448, 0, 0.5], ["Ta", "1a", 0, 0, 0], ["Si", "2d", "1/3", "2/3", 0.5511], ["O", "2d", "1/3", "2/3", 0.2304], ["O", "6g", 0.0846, 0.2252, 0.2361], ["O", "6g", 0.1554, 0.679, 0.6903]], "relaxed_in": "r²SCAN", "starting_structure": "a measured one from the Crystallography Open Database", "slab": {"atoms": 138, "thickness_A": 18.9, "surface_cell": {"a": 9.51, "b": 9.51, "gamma": 95.1}}}, "ground_state": {"method": "r²SCAN", "program": "dft", "energy_above_hull_meV_per_atom": 4, "magnetic_order": "none"}, "notes_on_the_results": {"notes": ["As cut, the slab has an electric field inside, from a polar cut or from charge that passes between its sides, and it wasn't relaxed. Another termination of this face needn't have one. Such a field tilts a slab's levels, and makes its energy depend on its thickness. So its figures are unreliable, and none is given as a value."], "on_the_method": {"known_error": "None applies, since it gives no value."}}, "run_times": {"this_property": ["The learned potential PET-OMat, first guess at the structure, which DFT may not use (23 atoms): 11 s on 4 vCPUs (AMD EPYC).", "The learned potential PET-OMat, screening and relaxations of candidate slabs, 5 runs (at most 128 atoms): from 2.2 min (1 face) to 8.9 min (13 faces) on 16 vCPUs, summing to 20 min.", "r²SCAN relaxation in a fixed cell (46 atoms, 8 k-points, cell with vacuum, 7 steps): 1.7 min on 4 vCPUs (Intel Xeon 6975P-C).", "r²SCAN single point, 3 runs: from 28 s (23 atoms, 72 k-points) to 80 s (23 atoms, 60 k-points) on 4 vCPUs, summing to 2.8 min.", "r²SCAN relaxation in a fixed cell, 4 runs (cell with vacuum): from 66 s (69 atoms, 8 k-points, 7 steps) to 17 min (115 atoms, 24 k-points, 8 steps) on 16 vCPUs (Intel Xeon), summing to 25 min.", "r²SCAN single point, 20 runs: from 49 s (69 atoms, 10 k-points, cell with vacuum) to 16 min (115 atoms, 44 k-points, cell with vacuum) on 16 vCPUs (Intel Xeon), summing to 1.9 h.", "r²SCAN single point, 4 runs: from 21 s (23 atoms, 60 k-points) to 70 s (46 atoms, 6 k-points, cell with vacuum) on 4 vCPUs (Intel Xeon), summing to 2.7 min.", "r²SCAN single point with band energies (69 atoms, 15 k-points, bands at 22 k-points, cell with vacuum): 2.1 min on 16 vCPUs (Intel Xeon).", "r²SCAN single point with band energies, 2 runs (23 atoms, 36 k-points, bands at 1 k-point): 24 s each on 4 vCPUs (Intel Xeon).", "HSE06 single point with band energies (23 atoms, 36 k-points, bands at 5 k-points): 36 s on 16 vCPUs (AMD EPYC).", "HSE06 single point, 2 runs (cell with vacuum): 87 s (46 atoms, 6 k-points) and 5.2 min (69 atoms, 10 k-points) on 16 vCPUs (Intel Xeon).", "Together these used 45 vCPU-hours.", "These runs were for 7 cuts of its faces together."]}}